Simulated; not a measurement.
{"formula": "SrLaMgTaO6", "space_group": "Pc", "property": "a calculation that gave no result", "of": {"calculation": "a switching path"}, "method": {"name": "a switching path, for the crystal as relaxed in r²SCAN", "program": "The DFT code for the ground state"}, "notes": ["The remaining notes are on the crystal's structure and ground state.", "In a wide-gap oxide of Ti, V, Nb, Ta, Mo or W, the gap in r²SCAN is typically 0 to 15% below the measured edge of absorption, by our tests."], "structure": {"cell": {"a": 5.629, "b": 5.666, "c": 9.751, "beta": 125.24}, "sites": [["Sr", "2a", 0, 0.2248, 0], ["La", "2a", 0.4856, 0.2854, 0.4982], ["Mg", "2a", 0.2448, 0.248, 0.7501], ["Ta", "2a", 0.7448, 0.247, 0.2497], ["O", "2a", 0.0004, 0.4804, 0.7882], ["O", "2a", 0.068, 0.0427, 0.2914], ["O", "2a", 0.4407, 0.4652, 0.2169], ["O", "2a", 0.5013, 0.0345, 0.7092], ["O", "2a", 0.5651, 0.2691, 0.0067], ["O", "2a", 0.9074, 0.2355, 0.4943]], "relaxed_in": "r²SCAN", "starting_structure": "a calculated one from the Materials Project"}, "ground_state": {"method": "r²SCAN", "program": "dft", "energy_above_hull_meV_per_atom": 0, "magnetic_order": "none"}, "notes_on_the_results": {"notes": ["The polarisation would be the change from a reference, a non-polar structure halfway to the reversed crystal, and each one that DFT was given couldn't be relaxed, or changed too far as it relaxed. The search found only far references, which take a large shear, or a shift of over 1.2 Å for some atom or 0.56 Å as a root mean square. A real crystal may well not switch by so long a route. Of four far references that were found, DFT was given only the nearest two."]}, "run_times": {"this_calculation": ["The learned potential PET-OMat, screening of polarisation-switching paths (20 atoms, 4 paths): 57 s on 4 vCPUs (AMD EPYC).", "r²SCAN relaxation, 3 runs (20 atoms): from 12 s (30 k-points, 2 steps) to 55 s (36 k-points, 33 steps) on 16 vCPUs, summing to 82 s.", "r²SCAN single point, 2 runs (20 atoms): 22 s (144 k-points) and 38 s (150 k-points) on 16 vCPUs (Intel Xeon).", "Together these used 42 vCPU-minutes."]}}